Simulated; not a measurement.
{"formula": "PtSnSi", "space_group": "R-3m", "property": "Bader charges", "method": {"name": "r²SCAN, with Bader's analysis of the density", "program": "our DFT code", "known_error": "In our tests on over 100 crystals, our DFT code's and VASP's mean charges of an element differed by 0.01 e in the median, and by about 0.3 e at most, in perchlorates, where our DFT code's match a calculation with all the electrons."}, "notes": ["A Bader charge is not an oxidation state: in a salt it's usually smaller, and in an alloy it also counts how the atoms share the space.", "Our own script averages the atoms' charges, and gives any maximum of the density on a bond between two like atoms of a non-metal or metalloid to those atoms.", "Electrons between the atoms, as in an electride, count as an atom's unless the density has a maximum there.", "The values leave out spin–orbit coupling.", "The remaining notes are on the crystal's structure and ground state.", "r²SCAN puts grey tin, the reference for Sn, about 0.1 eV per atom too far below white tin, the metal (against the real difference in Mehl et al., arXiv:2010.07168). So a metal's formation energy can be about 0.1 eV too high for each Sn atom, as our fit to measured intermetallics also finds, with a wide scatter. That changes its energy above the hull only where elemental Sn is a competing phase."], "structure": {"cell": {"a": 3.932, "c": 26.638}, "sites": [["Pt", "6c", 0, 0, 0.1055], ["Sn", "6c", 0, 0, 0.377], ["Si", "6c", 0, 0, 0.1969]], "relaxed_in": "r²SCAN", "starting_structure": "a calculated one from the Alexandria database"}, "values": {"mean_charges_e": {"Pt": -1.84, "Sn": 0.48, "Si": 1.36}, "mean_basin_volumes_Å3": {"Pt": 24.9, "Sn": 23.7, "Si": 10.8}}, "ground_state": {"method": "r²SCAN", "program": "our DFT code", "energy_above_hull_meV_per_atom": 32, "magnetic_order": "none"}, "run_times": {"this_property": ["Our DFT code, r²SCAN single point with Bader charges (6 atoms, 800 k-points): 17 s on 4 vCPUs (AMD EPYC)."]}}